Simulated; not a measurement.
{"material": "amorphous Ti₀.₆Ca₀.₄O₁.₆ on 4H-SiC", "family": "amorphous insulators on GaN and silicon carbide", "design": {"channel": "4H-SiC", "host": "Ti", "guest": "Ca", "share": 0.4, "nitrogen": 0}, "what": "one cell of amorphous Ti₀.₆Ca₀.₄O₁.₆", "formula": "Ca16Ti24O64", "method": "Quenched from the melt with the learned potential PET-MAD, which also gave the vibrations, and relaxed with its cell in r²SCAN (our DFT code). The gap with vibrations is from one snapshot, so its difference from the gap at rest is noisy. A gap is at Γ. It passes over one filled level for every 20 anions, and up to as many empty ones that are spread over fewer than ten atoms. The optical permittivity is from r²SCAN in VASP.", "check_against_measurements": {"summary": "Barriers for holes were compared with 18 photoemission values from three groups, mostly of simple oxides on GaN. A change of insulator within one group's values was 0.63 eV off, against 1.03 eV for predicting no change, but among the metal oxides alone it was hardly better than predicting no change. Barriers for electrons failed the same check (1.6 eV off, no better than no change), and oxynitrides, the interface's own dipole and the other properties are unchecked.", "properties": {"barrier for holes": {"bar": "missed, with an error in a change of 0.63 eV, where 0.5 was allowed and predicting no change gives 1.03", "least_change_taken_as_resolved": "0.65 eV"}}, "failed": {"barrier for electrons": "an error in a change of 1.63 eV, against a bar of 0.50 and 1.60 for predicting no change"}}, "known_limit": "Against 12 measured cases on GaN and SiC, ten of this method's conduction edges were within about 0.8 eV, as often high as low. MgO's was about 3 eV too low, and that of an oxide of Al and Ti 1.5 eV too high. So a change in the barrier for electrons between insulators was no better than predicting none.", "caveats": ["By our own rule, a cell is partly crystallised if its cations' strongest Bragg peak is over half a perfect crystal's. Glassy ones have 0.15 to 0.4 of it, and some lie between.", "The hybrid's gaps of these glasses can miss those of real films by about 2 eV either way. Silica's is 9.9 eV against a measured 8.9 (Afanas'ev and Stesmans, 2000), and MgO's barriers on GaN are 2.3 eV for holes and 0.1 for electrons, against a measured 1.2 and 2.8 (Supardan and colleagues, 2019)."], "quench_ps": 13.8, "partly_crystallised": false, "density_g_cm3": 3.282, "optical_permittivity_zz": 3.91, "gap_ev": {"r2scan": 3.755, "hse06": 5.002, "dielectric_dependent_pbe0": 5.83, "dielectric_dependent_pbe0_with_vibrations": 5.429}, "cations": {"Ca": {"anions_around": 6.312, "median_bond_angstrom": 2.394}, "Ti": {"anions_around": 5.125, "median_bond_angstrom": 1.904}}, "largest_force_left_ev_angstrom": 0.024, "structure_from_learned_potential": {"lattice_angstrom": [[11.301, 0.0, 0.0], [0.0, 11.301, 0.0], [0.0, 0.0, 11.301]], "sites_fractional": [["Ca", 0.0796, 0.4004, 0.5033], ["O", 0.2191, 0.6577, 0.8623], ["O", 0.3723, 0.7329, 0.5464], ["Ca", 0.0584, 0.549, 0.785], ["Ti", 0.0195, 0.5613, 0.0775], ["O", 0.1158, 0.4629, 0.9785], ["O", 0.6621, 0.2661, 0.4468], ["Ti", 0.9008, 0.1926, 0.597], ["O", 0.0775, 0.2517, 0.1026], ["O", 0.7781, 0.0792, 0.9776], ["O", 0.2417, 0.5213, 0.4138], ["Ti", 0.2972, 0.0349, 0.0611], ["O", 0.751, 0.6617, 0.224], ["O", 0.0549, 0.9396, 0.8566], ["Ti", 0.7674, 0.8273, 0.5009], ["Ca", 0.9803, 0.9869, 0.3774], ["Ti", 0.2328, 0.9134, 0.4882], ["O", 0.1784, 0.4056, 0.6824], ["Ca", 0.7339, 0.0477, 0.777], ["Ti", 0.7295, 0.9708, 0.0776], ["O", 0.4872, 0.0911, 0.5063], ["Ca", 0.142, 0.0926, 0.7154], ["Ti", 0.7575, 0.4817, 0.2002], ["O", 0.7031, 0.6477, 0.8845], ["O", 0.1527, 0.9871, 0.0951], ["O", 0.3017, 0.1943, 0.0291], ["O", 0.4629, 0.5054, 0.437], ["Ti", 0.048, 0.7282, 0.5633], ["O", 0.6124, 0.4034, 0.8462], ["O", 0.4403, 0.5887, 0.9629], ["O", 0.2219, 0.3015, 0.3275], ["O", 0.8535, 0.1383, 0.4465], ["Ti", 0.9675, 0.894, 0.7306], ["Ca", 0.3403, 0.128, 0.3522], ["O", 0.5988, 0.8458, 0.3992], ["Ti", 0.3247, 0.5857, 0.5463], ["O", 0.8728, 0.3634, 0.5365], ["O", 0.8204, 0.8666, 0.8066], ["Ti", 0.4951, 0.8933, 0.2736], ["Ca", 0.1247, 0.8088, 0.9955], ["O", 0.1258, 0.7977, 0.4234], ["Ca", 0.5417, 0.5951, 0.7803], ["Ti", 0.3184, 0.367, 0.731], ["Ti", 0.0894, 0.3351, 0.2384], ["Ti", 0.1785, 0.2925, 0.9717], ["O", 0.7721, 0.3171, 0.225], ["Ca", 0.1749, 0.6628, 0.2832], ["O", 0.4833, 0.7527, 0.2136], ["O", 0.3331, 0.9338, 0.9289], ["Ti", 0.4249, 0.1211, 0.6514], ["Ti", 0.8291, 0.7321, 0.8975], ["Ca", 0.6654, 0.0672, 0.4099], ["Ti", 0.8091, 0.3106, 0.3804], ["O", 0.3237, 0.9871, 0.6311], ["O", 0.9742, 0.6641, 0.9486], ["O", 0.4807, 0.7997, 0.7687], ["O", 0.0779, 0.4942, 0.2229], ["O", 0.3924, 0.012, 0.1875], ["O", 0.9839, 0.7243, 0.7225], ["O", 0.7776, 0.2354, 0.7155], ["O", 0.9995, 0.7175, 0.1782], ["O", 0.8394, 0.5026, 0.7149], ["O", 0.3679, 0.9133, 0.3929], ["O", 0.6992, 0.9462, 0.5806], ["O", 0.7622, 0.4803, 0.3778], ["O", 0.5928, 0.9078, 0.9769], ["O", 0.9622, 0.5916, 0.5099], ["Ti", 0.8572, 0.7844, 0.2018], ["O", 0.8794, 0.9585, 0.1586], ["O", 0.1268, 0.8812, 0.6324], ["Ti", 0.4839, 0.924, 0.8655], ["Ti", 0.5369, 0.3588, 0.4929], ["O", 0.4461, 0.2972, 0.6107], ["O", 0.9247, 0.0513, 0.6858], ["O", 0.6145, 0.4939, 0.1427], ["O", 0.3116, 0.3956, 0.8964], ["O", 0.7231, 0.6725, 0.5344], ["O", 0.1687, 0.0416, 0.4319], ["O", 0.389, 0.5156, 0.678], ["O", 0.833, 0.8515, 0.3503], ["O", 0.3495, 0.4534, 0.1685], ["O", 0.4524, 0.2989, 0.3552], ["Ca", 0.5969, 0.6437, 0.3618], ["Ti", 0.721, 0.3861, 0.7355], ["O", 0.8771, 0.4949, 0.0869], ["O", 0.1759, 0.6364, 0.6142], ["O", 0.5258, 0.0498, 0.7626], ["O", 0.7832, 0.802, 0.0436], ["Ca", 0.5015, 0.8854, 0.5684], ["O", 0.6462, 0.4476, 0.6015], ["Ca", 0.5973, 0.6861, 0.0598], ["Ca", 0.2757, 0.7909, 0.7333], ["Ti", 0.8157, 0.5277, 0.5481], ["Ca", 0.9854, 0.0828, 0.0124], ["O", 0.9203, 0.8519, 0.5521], ["O", 0.0516, 0.2212, 0.5912], ["O", 0.9787, 0.3047, 0.3421], ["O", 0.2065, 0.653, 0.0902], ["Ca", 0.4906, 0.3946, 0.0202], ["O", 0.3083, 0.1996, 0.7415], ["O", 0.0953, 0.2079, 0.8775], ["Ti", 0.2798, 0.5667, 0.9754], ["Ti", 0.3473, 0.4184, 0.3189], ["O", 0.6299, 0.9875, 0.2112]]}, "structure_after_r2scan": {"lattice_angstrom": [[11.169, 0.15, 0.338], [0.15, 11.194, -0.188], [0.338, -0.188, 11.402]], "sites_fractional": [["Ca", 0.0761, 0.4072, 0.5249], ["O", 0.2247, 0.6539, 0.8422], ["O", 0.3604, 0.7261, 0.549], ["Ca", 0.0544, 0.5536, 0.794], ["Ti", 0.0341, 0.5843, 0.089], ["O", 0.1257, 0.4757, 0.9811], ["O", 0.6713, 0.2509, 0.4438], ["Ti", 0.9053, 0.1779, 0.584], ["O", 0.0786, 0.2824, 0.1168], ["O", 0.7391, 0.1084, 0.9829], ["O", 0.2465, 0.5077, 0.4189], ["Ti", 0.2887, 0.0383, 0.0782], ["O", 0.7563, 0.6572, 0.2385], ["O", 0.0853, 0.9217, 0.8252], ["Ti", 0.7714, 0.8197, 0.4942], ["Ca", 0.0038, 0.9961, 0.3001], ["Ti", 0.2249, 0.9031, 0.4841], ["O", 0.1765, 0.3982, 0.6997], ["Ca", 0.7267, 0.0498, 0.7808], ["Ti", 0.7227, 0.9783, 0.0684], ["O", 0.4916, 0.0771, 0.5099], ["Ca", 0.1257, 0.1072, 0.7354], ["Ti", 0.7711, 0.4728, 0.2016], ["O", 0.705, 0.6632, 0.8745], ["O", 0.1428, 0.9982, 0.1309], ["O", 0.2927, 0.1938, 0.0316], ["O", 0.4664, 0.493, 0.4444], ["Ti", 0.055, 0.7121, 0.5262], ["O", 0.6193, 0.4054, 0.8433], ["O", 0.4445, 0.5919, 0.96], ["O", 0.237, 0.2931, 0.3175], ["O", 0.8747, 0.136, 0.4236], ["Ti", 0.9686, 0.883, 0.726], ["Ca", 0.3403, 0.1201, 0.3654], ["O", 0.5982, 0.8371, 0.3917], ["Ti", 0.3184, 0.5766, 0.5552], ["O", 0.8634, 0.3522, 0.5335], ["O", 0.8359, 0.8967, 0.8421], ["Ti", 0.4933, 0.8841, 0.2752], ["Ca", 0.0978, 0.8398, 0.0086], ["O", 0.1455, 0.7695, 0.4021], ["Ca", 0.5467, 0.5987, 0.7727], ["Ti", 0.3206, 0.3635, 0.738], ["Ti", 0.1096, 0.366, 0.2485], ["Ti", 0.1746, 0.298, 0.9764], ["O", 0.8029, 0.3021, 0.215], ["Ca", 0.2603, 0.6557, 0.2573], ["O", 0.4712, 0.7381, 0.2178], ["O", 0.3222, 0.9355, 0.9432], ["Ti", 0.4175, 0.113, 0.6536], ["Ti", 0.8384, 0.7386, 0.8884], ["Ca", 0.6794, 0.0498, 0.3994], ["Ti", 0.8224, 0.2985, 0.3771], ["O", 0.3056, 0.9882, 0.6263], ["O", 0.9743, 0.6715, 0.9621], ["O", 0.4704, 0.7992, 0.7656], ["O", 0.1034, 0.5263, 0.2268], ["O", 0.3895, 0.0099, 0.1928], ["O", 0.9472, 0.7188, 0.7501], ["O", 0.7816, 0.2243, 0.7083], ["O", 0.9905, 0.7478, 0.1775], ["O", 0.836, 0.4999, 0.703], ["O", 0.3698, 0.9065, 0.3948], ["O", 0.7004, 0.9374, 0.5794], ["O", 0.7539, 0.4677, 0.3756], ["O", 0.5894, 0.9096, 0.9668], ["O", 0.9525, 0.5809, 0.4928], ["Ti", 0.838, 0.7911, 0.2049], ["O", 0.8685, 0.9945, 0.1416], ["O", 0.1203, 0.8475, 0.6115], ["Ti", 0.4754, 0.9223, 0.8681], ["Ti", 0.542, 0.3453, 0.4959], ["O", 0.444, 0.2852, 0.6156], ["O", 0.9282, 0.0383, 0.6713], ["O", 0.6359, 0.4854, 0.1316], ["O", 0.3208, 0.3953, 0.9015], ["O", 0.7092, 0.6678, 0.5304], ["O", 0.1576, 0.0254, 0.4232], ["O", 0.3881, 0.5117, 0.6805], ["O", 0.8338, 0.8803, 0.3497], ["O", 0.3714, 0.4687, 0.1896], ["O", 0.4639, 0.2814, 0.3631], ["Ca", 0.5927, 0.6328, 0.3657], ["Ti", 0.7251, 0.38, 0.7243], ["O", 0.9016, 0.4925, 0.1018], ["O", 0.1528, 0.6113, 0.6092], ["O", 0.5157, 0.0431, 0.7611], ["O", 0.7753, 0.8045, 0.0542], ["Ca", 0.4982, 0.8744, 0.5676], ["O", 0.6408, 0.4412, 0.6019], ["Ca", 0.6023, 0.6801, 0.0556], ["Ca", 0.2592, 0.8146, 0.7434], ["Ti", 0.8064, 0.5237, 0.5404], ["Ca", 0.9078, 0.1864, 0.0566], ["O", 0.9163, 0.8158, 0.5572], ["O", 0.0516, 0.2212, 0.5944], ["O", 0.9923, 0.3367, 0.35], ["O", 0.2035, 0.6743, 0.0745], ["Ca", 0.4978, 0.3984, 0.0159], ["O", 0.3014, 0.1966, 0.7563], ["O", 0.0687, 0.2217, 0.8994], ["Ti", 0.2805, 0.576, 0.9575], ["Ti", 0.3616, 0.4069, 0.3293], ["O", 0.6254, 0.9756, 0.2082]]}, "run_times": ["r²SCAN and HSE06 on the channel's crystal in our DFT code (8 atoms): 8 s on 16 vCPUs (Intel Xeon).", "melt, quench and vibrations of the glass with PET-MAD, 6 runs (104 atoms): 1,650 to 1,858 s each on 4 vCPUs (AMD EPYC).", "r²SCAN relaxation of the glass in our DFT code, 6 runs (104 atoms): 216 to 1,390 s each on 16 vCPUs (AMD EPYC, Intel Xeon).", "levels of the glass in our DFT code, once with HSE06 and twice with dielectric-dependent PBE0, 6 runs (104 atoms): 281 to 527 s each on 16 vCPUs (AMD EPYC, Intel Xeon).", "melt and quench of the insulator on the channel with PET-MAD, 10 runs (279 atoms): 1,044 to 2,653 s each on 16 vCPUs (AMD EPYC, Intel Xeon).", "r²SCAN relaxation of the stack in our DFT code, 10 runs (375 atoms): 287 to 959 s each on 16 vCPUs (Intel Xeon)."]}